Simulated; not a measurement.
{"formula": "Tl2RhCl6", "space_group": "R-3", "property": "magnetocrystalline anisotropy and orbital moments", "method": {"name": "r²SCAN with spin–orbit coupling, by second variation with a local stand-in for r²SCAN's exchange–correlation kernel in the spins' response", "program": "dft", "known_error": "On 20 ferromagnetic metals in our tests, given their measured structures and orders, it had the measured easy direction for 15 and the anisotropy constant within a factor of two for 10, but another order can reverse its sign."}, "notes": ["These values belong to the calculated collinear order, which may well not be the real one, and another order would have others.", "The finest k-mesh has 1,728 points, with 126 empty bands and a smearing of 0.1 eV.", "The remaining notes are on the crystal's structure and ground state.", "Without a U, r²SCAN+rVV10 can turn an insulating oxide or halide with moments into a metal.", "The magnetic orders were compared without spin–orbit coupling, which is strong on Rh, and can change which is lowest.", "r²SCAN+rVV10 can give a metal moments that are too large, or that the real one lacks, and can choose the wrong order."], "values": {"anisotropy_constant_MJ_per_m3": null}, "structure": {"cell": {"a": 6.811, "c": 16.365}, "sites": [["Tl", "6c", 0, 0, 0.2532], ["Rh", "3a", 0, 0, 0], ["Cl", "18f", 0.0143, 0.4733, 0.7479]], "relaxed_in": "r²SCAN+rVV10", "starting_structure": "a calculated one, made by putting other elements into a structure from the Materials Project or the Crystallography Open Database and relaxing it with the learned potential PET-OMat"}, "ground_state": {"method": "r²SCAN+rVV10", "program": "dft", "energy_above_hull_meV_per_atom": 23, "magnetic_order": "ferromagnetic"}, "notes_on_the_results": {"notes": ["None of the figures below is given as a value, since it is an oxide or a halide that comes out as a metal, which is often false and then spoils the anisotropy.", "Spin–orbit coupling is added to the collinear state by second variation. In r²SCAN the spin moments within atomic spheres are Tl 0.05, Rh 0.34, Cl 0.05 μB.", "The easy axis comes out as c. Spins at right angles to it, along a, cost 0.281 meV per magnetic atom more, so K = 0.205 MJ/m³, to within about 0.094 from the k-points and their smearing.", "Orbital moments within atomic spheres, in second variation, with the spins along c and then along a, and positive where parallel to the atom's spin: Rh 0.090 and 0.076; Cl 0.007 and 0.006 μB."]}, "run_times": {"this_property": ["r²SCAN single point with force-theorem magnetic anisotropy, 2 runs (9 atoms, 6×6×6 k-mesh, spin-polarised): 60 s and 2.8 min (12×12×12 k-mesh for the non-self-consistent bands) on 16 vCPUs (Intel Xeon).", "pymatgen, Ewald sums of magnetic dipoles: 1 s on 4 vCPUs (AMD EPYC).", "Together these used 60 vCPU-minutes."]}}